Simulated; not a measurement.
{"material": "amorphous SiO₂/largely crystalline HfO₂ with an oxide layer of 50% Ce and 50% Gd, at 10.9×10¹⁴ cations/cm²", "family": "thinner and thicker dipole layers between amorphous silica and largely crystalline hafnia", "design": {"dopant": "Ce", "codopant": "Gd", "share": 50, "cations": 12}, "added_cations_1e14_per_cm2": {"Ce": 5.44, "Gd": 5.44}, "method": "Learned potentials made this structure. NEP89 quenched the two films, and PET-MAD relaxed them, and then, with every mass set to 25 u, melted the middle of the stack at 5000 K, held it at 3200 K for 4.5 ps, cooled it to 1400 K in 9 ps and then to 100 K, and relaxed it. r²SCAN in VASP at 420 eV (PAW, Γ point, dipole correction) then relaxed it for up to 12 steps, towards 0.12 eV/Å. Atoms tagged 0 stayed where the potentials put them, and those tagged 2 moved as one body. A threshold shift is the vacuum step of a blank, which is the same stack with a layer of HfO₂, less this stack's. The learned potential is poor for open 4f shells, so it melted Y in place of Gd, and only the DFT relaxation tells the two apart. There Gd is trivalent, with its 4f electrons held in the core, so their levels are left out of the gap. Our DFT code has no PAW file of Eu, Gd or Yb with 4f in the core, so VASP calculated these cells. The undoped ones are our DFT code's. The blank's layer has as many cations as this one. What HSE06 adds to the blank is taken from a blank with eight. No cell was tested for whether bonds still join the silica to the hafnia.", "check_against_measurements": "At this dose the method failed its check. With La, Al and Y, mean shifts from the blank were 0.37 V off, where predicting no shift gives 0.29, though the three came out in the measured order. From the stack with no layer, which wasn't the check's zero, they were 0.20 V off. The measured values were interpolated or scaled from other doses, and the other elements and quantities are unchecked at this one. No measured shift was compared for Ce. Measured with Gd alone, in other stacks: about −0.35 V from a cap of unknown dose, though +0.11 V without the gate's silicon overlayer (Caraveo-Frescas et al., Applied Physics Letters, 2012).", "limits": "There is no silicon channel, gate metal or fixed charge, and the layer was put at the interface by hand. The potentials have no explicit long-range electrostatics. PET-MAD's energies favour large dipoles more than r²SCAN's do, so it probably exaggerates differences between layers. The slab's free faces can set its gap. The melt's height is fixed by an assumed volume for each oxide, which the added thickness mostly repeats.", "note": "This is one small glass. Its step scatters from glass to glass by 0.6 to 1.2 V, depending on the layer, so only the mean of many is a prediction. A state's shares are of its weight inside VASP's PAW spheres, and another division would give other shares.", "zero_of_the_shifts": "The blank only adds HfO₂ to HfO₂, which should shift nothing, yet its vacuum step lies 0.41 ± 0.05 V from that of the stack with no layer, for an unknown cause. So the zero of these shifts is unsure by about that much, and those from the blank were mostly more negative than the measured ones.", "threshold_shift_of_all_cells_V": {"mean": -0.702, "standard_error": 0.07, "cells": 125, "mean_from_the_stack_with_no_layer": -0.285}, "r2SCAN": {"vacuum_step_hafnia_less_silica_eV": -1.095, "slab_gap_eV": 1.533, "highest_filled_state_shares": {"O": 0.95, "Si": 0.0, "Hf": 0.05, "Gd": 0.0, "Ce": 0.0}, "lowest_empty_state_shares": {"O": 0.01, "Si": 0.0, "Hf": 0.0, "Gd": 0.0, "Ce": 0.99}, "threshold_shift_V": -0.736, "largest_force_left_eV_per_angstrom": 0.187, "dopants": {"Ce": {"effective_coordination_number": 4.85, "oxygen_bond_angstrom": 2.231, "share_of_its_oxygens_on_Si": 0.31, "share_of_its_oxygens_on_Hf": 0.54}, "Gd": {"effective_coordination_number": 5.52, "oxygen_bond_angstrom": 2.275, "share_of_its_oxygens_on_Si": 0.4, "share_of_its_oxygens_on_Hf": 0.53}}, "Si_O_Si_bridges": 39, "oxygens_on_one_Si": 18, "O_O_bonds": 0}, "structure_from_the_learned_potentials": {"cell_angstrom": [10.5, 10.5, 31.0], "elements": "O Si O Si O O O Si Si Si Si O O O O O O O Si O O O O O O O O Si Si O O O Si Si Si Si O O O O O Si O Si Si O O Si O O O Si Si Si O O Si O O O O O O O O O O Si Si O O Si O O O Hf Hf O O O O Hf Hf O O Hf O O O Hf Hf O Hf O O O O O O Hf Hf Hf O Hf Hf O O O O O O O O O Hf Hf Hf O O O O Hf Hf O O O Hf O O Hf O Hf Hf O Hf O O O O Hf O O O O O Gd O O O O Gd O Ce O O O O Ce Ce O O O O Gd O Gd O O Ce O O Ce O Gd Ce O Gd", "tags": "000111001000100001110011001000101100001100001110000111111100111110111110122111221122221221111121112222111211111111122221222222111121212122122222111111111111111111111111111111111", "positions_angstrom": [[5.39, 8.342, 5.901], [2.246, 3.444, 5.985], [2.34, 6.485, 7.969], [3.616, 9.09, 10.908], [8.981, 5.338, 10.619], [2.203, 7.214, 13.884], [1.194, 2.421, 5.267], [0.856, 8.887, 6.483], [8.962, 4.114, 9.559], [4.861, 2.137, 6.599], [2.404, 6.354, 6.34], [0.125, 1.775, 7.592], [9.621, 9.322, 10.528], [1.341, 10.381, 6.046], [5.27, 7.155, 8.216], [6.27, 3.005, 6.611], [5.158, 4.375, 8.46], [6.206, 3.24, 14.418], [2.696, 1.61, 10.84], [3.342, 9.311, 15.177], [3.773, 2.955, 5.692], [7.704, 4.504, 8.495], [7.045, 1.816, 12.306], [3.385, 2.315, 19.399], [3.962, 6.274, 5.971], [1.108, 8.76, 8.081], [2.56, 8.141, 10.128], [6.443, 4.4, 7.464], [5.823, 9.786, 6.515], [7.312, 9.922, 5.926], [7.48, 0.302, 10.286], [1.628, 7.661, 5.745], [6.563, 1.775, 13.855], [7.343, 1.837, 10.742], [0.986, 2.712, 8.572], [5.941, 8.342, 9.072], [6.418, 5.698, 6.472], [5.719, 9.681, 8.143], [3.428, 0.169, 10.569], [9.992, 7.27, 12.244], [4.353, 1.982, 8.15], [0.433, 1.247, 6.089], [5.031, 0.62, 6.041], [8.786, 10.09, 6.478], [9.272, 8.768, 12.05], [5.117, 8.588, 10.459], [3.651, 9.024, 12.556], [1.553, 7.498, 8.982], [9.752, 8.802, 6.215], [9.444, 0.815, 5.627], [1.853, 4.984, 5.65], [4.286, 1.948, 18.008], [10.34, 6.07, 11.156], [3.484, 8.111, 14.008], [1.5, 1.763, 9.762], [2.175, 1.681, 12.363], [2.213, 6.117, 17.441], [6.137, 2.541, 9.986], [0.121, 3.906, 9.22], [8.699, 10.322, 8.094], [7.53, 8.29, 9.321], [6.503, 5.494, 15.907], [5.318, 0.714, 13.935], [0.416, 6.745, 9.794], [3.659, 2.912, 10.476], [2.088, 3.343, 7.584], [0.814, 5.056, 11.92], [8.379, 9.684, 9.545], [4.778, 3.016, 9.31], [8.641, 2.701, 10.3], [9.864, 9.696, 13.229], [5.295, 6.881, 6.615], [3.327, 5.773, 20.176], [7.828, 0.524, 25.729], [7.499, 9.274, 23.915], [4.774, 5.797, 21.606], [7.247, 7.296, 16.335], [0.772, 9.032, 20.092], [10.268, 0.528, 25.678], [4.971, 9.28, 23.719], [0.748, 6.756, 17.012], [2.123, 4.103, 20.184], [1.137, 4.023, 24.204], [2.576, 4.022, 25.731], [5.018, 7.528, 25.677], [8.973, 5.774, 25.304], [6.135, 9.068, 20.014], [7.827, 4.023, 25.733], [2.25, 2.273, 23.916], [9.964, 2.291, 21.546], [7.446, 7.473, 20.146], [0.78, 2.43, 19.931], [7.371, 4.035, 20.543], [3.444, 9.212, 19.952], [2.577, 0.522, 25.73], [8.826, 7.509, 21.642], [0.599, 4.754, 14.907], [0.889, 4.075, 21.954], [7.5, 2.275, 23.917], [3.722, 5.773, 25.305], [3.723, 9.272, 25.304], [6.387, 4.025, 24.205], [9.163, 3.54, 13.527], [10.003, 5.766, 21.627], [9.934, 9.296, 21.588], [2.249, 9.274, 23.916], [3.576, 3.857, 21.647], [6.15, 7.502, 22.034], [8.822, 4.01, 21.97], [0.75, 5.891, 20.031], [8.683, 5.543, 19.948], [6.184, 5.762, 20.111], [6.064, 2.481, 20.129], [3.635, 7.572, 21.9], [9.396, 10.446, 15.062], [1.136, 0.524, 24.205], [8.973, 2.274, 25.306], [10.268, 4.029, 25.674], [10.222, 2.281, 23.72], [0.865, 7.474, 22.103], [7.828, 7.523, 25.73], [1.137, 7.524, 24.202], [8.973, 9.273, 25.305], [2.577, 7.522, 25.728], [10.221, 9.283, 23.718], [10.221, 5.782, 23.719], [4.814, 9.272, 21.578], [3.29, 5.942, 16.308], [8.711, 9.29, 19.802], [2.228, 7.512, 20.436], [2.25, 5.772, 23.916], [4.745, 2.237, 21.629], [6.387, 7.524, 24.204], [0.794, 0.537, 22.031], [6.386, 0.523, 24.204], [6.094, 4.077, 22.13], [7.5, 5.773, 23.918], [10.268, 7.529, 25.675], [7.614, 8.847, 15.132], [3.722, 2.273, 25.306], [4.972, 2.279, 23.722], [5.017, 4.028, 25.677], [5.018, 0.525, 25.676], [4.971, 5.782, 23.72], [2.649, 7.437, 18.356], [6.195, 9.124, 13.47], [8.6, 2.463, 19.926], [1.776, 4.638, 18.115], [3.66, 0.571, 21.718], [3.319, 1.213, 16.843], [9.831, 5.48, 18.028], [4.953, 3.242, 17.379], [8.262, 4.091, 15.232], [9.31, 0.448, 17.198], [8.934, 6.14, 15.798], [5.601, 8.13, 17.264], [1.288, 0.161, 18.13], [0.412, 1.917, 17.388], [4.036, 9.243, 17.644], [7.826, 1.217, 14.709], [7.697, 8.589, 12.16], [8.279, 7.356, 18.11], [4.97, 7.495, 14.161], [10.212, 9.059, 18.007], [6.147, 0.487, 21.986], [4.612, 4.41, 15.631], [10.32, 8.876, 15.846], [5.226, 0.63, 18.376], [7.31, 0.58, 19.936], [0.507, 1.336, 15.164], [9.421, 3.54, 17.135], [0.855, 3.509, 13.432], [8.837, 0.555, 21.641], [0.286, 7.021, 14.754], [3.033, 1.005, 14.565], [3.064, 3.015, 14.6], [2.058, 0.5, 20.228]]}, "structure_after_r2SCAN": {"cell_angstrom": [10.5, 10.5, 31.0], "elements": "O Si O Si O O O Si Si Si Si O O O O O O O Si O O O O O O O O Si Si O O O Si Si Si Si O O O O O Si O Si Si O O Si O O O Si Si Si O O Si O O O O O O O O O O Si Si O O Si O O O Hf Hf O O O O Hf Hf O O Hf O O O Hf Hf O Hf O O O O O O Hf Hf Hf O Hf Hf O O O O O O O O O Hf Hf Hf O O O O Hf Hf O O O Hf O O Hf O Hf Hf O Hf O O O O Hf O O O O O Gd O O O O Gd O Ce O O O O Ce Ce O O O O Gd O Gd O O Ce O O Ce O Gd Ce O Gd", "tags": "000111001000100001110011001000101100001100001110000111111100111110111110122111221122221221111121112222111211111111122221222222111121212122122222111111111111111111111111111111111", "positions_angstrom": [[5.39, 8.342, 5.901], [2.246, 3.444, 5.985], [2.34, 6.485, 7.969], [3.624, 9.108, 10.872], [8.994, 5.328, 10.635], [2.375, 7.13, 13.68], [1.194, 2.421, 5.267], [0.856, 8.887, 6.483], [8.959, 4.107, 9.562], [4.861, 2.137, 6.599], [2.404, 6.354, 6.34], [0.125, 1.775, 7.592], [9.665, 9.29, 10.434], [1.341, 10.381, 6.046], [5.27, 7.155, 8.216], [6.27, 3.005, 6.611], [5.158, 4.375, 8.46], [6.2, 3.384, 14.09], [2.719, 1.598, 10.81], [3.36, 9.24, 15.116], [3.773, 2.955, 5.692], [7.704, 4.504, 8.495], [7.017, 1.586, 12.265], [3.538, 2.375, 19.152], [3.962, 6.274, 5.971], [1.108, 8.76, 8.081], [2.565, 8.147, 10.125], [6.443, 4.4, 7.464], [5.823, 9.786, 6.515], [7.312, 9.922, 5.926], [7.479, 0.25, 10.244], [1.628, 7.661, 5.745], [6.539, 1.835, 13.804], [7.349, 1.782, 10.707], [0.986, 2.712, 8.572], [5.941, 8.342, 9.072], [6.418, 5.698, 6.472], [5.719, 9.681, 8.143], [3.465, 0.178, 10.497], [10.08, 7.312, 12.199], [4.353, 1.982, 8.15], [0.433, 1.247, 6.089], [5.031, 0.62, 6.041], [8.786, 10.09, 6.478], [9.298, 8.773, 11.954], [5.139, 8.599, 10.472], [3.68, 9.102, 12.521], [1.553, 7.498, 8.982], [9.752, 8.802, 6.215], [9.444, 0.815, 5.627], [1.853, 4.984, 5.65], [4.462, 1.946, 17.819], [10.37, 6.058, 11.137], [3.59, 8.093, 13.921], [1.504, 1.77, 9.764], [2.209, 1.622, 12.34], [2.29, 6.192, 17.238], [6.139, 2.522, 9.99], [0.121, 3.906, 9.22], [8.699, 10.322, 8.094], [7.533, 8.254, 9.273], [6.571, 5.54, 15.719], [5.274, 0.808, 13.983], [0.415, 6.724, 9.764], [3.67, 2.912, 10.477], [2.088, 3.343, 7.584], [0.844, 5.075, 11.929], [8.388, 9.639, 9.505], [4.789, 3.013, 9.308], [8.63, 2.687, 10.299], [9.772, 9.846, 13.053], [5.295, 6.881, 6.615], [3.447, 5.824, 19.947], [7.979, 0.563, 25.451], [7.651, 9.313, 23.638], [4.914, 5.826, 21.343], [7.326, 7.356, 16.075], [0.918, 9.078, 19.866], [10.42, 0.568, 25.4], [5.122, 9.319, 23.442], [0.827, 6.853, 16.817], [2.257, 4.165, 19.947], [1.289, 4.063, 23.927], [2.728, 4.062, 25.453], [5.169, 7.568, 25.4], [9.125, 5.813, 25.027], [6.254, 9.088, 19.753], [7.979, 4.063, 25.456], [2.402, 2.313, 23.639], [10.103, 2.338, 21.294], [7.567, 7.51, 19.945], [0.903, 2.517, 19.667], [7.52, 4.072, 20.294], [3.576, 9.253, 19.71], [2.729, 0.562, 25.453], [8.981, 7.547, 21.419], [0.513, 4.699, 14.886], [1.042, 4.123, 21.698], [7.651, 2.314, 23.64], [3.874, 5.812, 25.028], [3.874, 9.311, 25.027], [6.539, 4.064, 23.928], [9.216, 3.463, 13.313], [10.14, 5.811, 21.382], [10.064, 9.332, 21.341], [2.401, 9.313, 23.638], [3.735, 3.89, 21.368], [6.314, 7.534, 21.763], [8.97, 4.04, 21.707], [0.879, 5.949, 19.797], [8.8, 5.614, 19.738], [6.309, 5.781, 19.86], [6.226, 2.532, 19.875], [3.804, 7.62, 21.639], [9.312, 10.462, 14.931], [1.288, 0.563, 23.928], [9.125, 2.314, 25.028], [10.42, 4.068, 25.397], [10.374, 2.32, 23.443], [1.016, 7.508, 21.851], [7.98, 7.563, 25.452], [1.289, 7.563, 23.925], [9.124, 9.313, 25.027], [2.729, 7.562, 25.451], [10.373, 9.322, 23.441], [10.372, 5.822, 23.442], [4.964, 9.327, 21.321], [3.335, 6.055, 16.069], [8.832, 9.272, 19.59], [2.353, 7.55, 20.228], [2.401, 5.812, 23.638], [4.912, 2.281, 21.374], [6.538, 7.563, 23.927], [0.932, 0.599, 21.776], [6.538, 0.562, 23.926], [6.246, 4.111, 21.866], [7.652, 5.812, 23.641], [10.42, 7.568, 25.398], [7.653, 8.998, 14.925], [3.874, 2.312, 25.029], [5.124, 2.319, 23.444], [5.169, 4.067, 25.4], [5.17, 0.565, 25.399], [5.122, 5.822, 23.443], [2.735, 7.499, 18.153], [6.218, 9.252, 13.192], [8.769, 2.512, 19.644], [1.885, 4.708, 17.887], [3.832, 0.617, 21.45], [3.522, 1.082, 16.726], [9.863, 5.544, 17.763], [5.09, 3.21, 17.092], [8.262, 4.166, 14.967], [9.219, 0.411, 17.053], [8.97, 6.236, 15.516], [5.736, 8.12, 17.056], [1.263, 0.288, 17.872], [0.215, 1.992, 17.266], [4.203, 9.257, 17.494], [7.803, 1.405, 14.726], [7.747, 8.439, 12.024], [8.343, 7.377, 17.847], [5.121, 7.574, 14.029], [10.336, 9.04, 17.774], [6.312, 0.525, 21.708], [4.636, 4.463, 15.414], [10.405, 8.944, 15.566], [5.423, 0.663, 18.232], [7.458, 0.608, 19.643], [0.438, 1.394, 15.048], [9.264, 3.592, 16.939], [0.876, 3.431, 13.383], [9.0, 0.602, 21.34], [0.402, 7.014, 14.537], [3.009, 0.942, 14.532], [2.986, 2.98, 14.569], [2.186, 0.569, 19.962]]}, "run_times": ["melt and quench of 2 cells with the learned potential PET-MAD, 64 runs (177 atoms): 2,506 to 5,642 s each on 4 vCPUs (AMD EPYC, Intel Xeon).", "r²SCAN relaxation in VASP, 128 runs (177 atoms): 2,319 to 20,330 s each on 16 vCPUs (AMD EPYC, Intel Xeon).", "HSE06 single point in VASP, 4 runs (177 atoms): 1,984 to 5,320 s each on 16 vCPUs (AMD EPYC)."]}